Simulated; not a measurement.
{"property": "capture of carriers at a defect's level", "host": "monoclinic ZrO₂", "formula": "ZrO2", "space_group": "P2_1/c", "defect": "C on a site of O", "symbol": "C_O", "level": "(+5/+4)", "lies_on": "site 2 of O's 2 kinds (3 Zr at a mean 2.09 Å in the crystal)", "method": "Every value is calculated by DFT, and not measured, in our plane-wave PAW DFT code. Each is under its method's name: the screened hybrid HSE06; DD-r²SCAN, which is r²SCAN with a share of 1/ε∞ = 0.206 of unscreened exact exchange; the middle-range hybrid HISS; or plain r²SCAN, whose gap is too narrow. The cell has 144 sites, on r²SCAN's lattice, with one mean-value k-point and smooth cutoffs centred on 510 eV (HSE06 and HISS) and 540 eV (DD-r²SCAN and r²SCAN). Each charge's start came from a search of many sites, shapes and spins in r²SCAN and HSE06, on an earlier build. HSE06 relaxed those starts. To find two states that a downhill path joins, one charge's structure is then given the other charge and relaxed. Each method relaxed both states at those spins, and followed each along the line through the minima, with closed shells kept unpolarised. Lower electronic states were searched for at both minima's structures, and not at the other points. The points take a looser SCF tolerance than the default, which moved a test's energy by under 0.2 meV. Where the carrier leaves its orbital on the defect, the difference of the two curves is extended as a straight line. Levels have Kumagai and Oba's correction (Phys. Rev. B 89, 195205), and count from that method's own band edges. The ions beyond the cell are added, as a second vibration that a point charge displaces, to the relaxation energies, Huang–Rhys factors, light, barriers and cross-sections. Cross-sections follow Alkauskas, Yan and Van de Walle (Phys. Rev. B 90, 075202), on each method's anharmonic curves. All take HSE06's electron–phonon coupling with the bands within 26 meV of the edge, uncorrected for the cell's charge, and a point charge's Sommerfeld factor at HSE06's harmonic mean mass. That analysis is by our own code. There is no spin–orbit coupling, dispersion term, vibrational entropy or narrowing of the gap by vibrations.", "lab_check": {"result": "This kind missed most of the marks that were set before it was compared with measurements. Only its levels passed. The figures are HSE06's, mostly for Si, Ge and GaN, and no gate oxide or silicon nitride was checked.", "levels": "Passed in HSE06 and DD-r²SCAN, and missed in the other two. 55 of 57 were found, and missed by 0.13 eV on average (10% of the gap), and by up to 0.67. DD-r²SCAN's missed by 0.13, HISS's by 0.18 and r²SCAN's by 0.28. Differences within a host missed by 0.14 eV, which is 90% of their mean size, though those over 0.2 eV had the right sign in 93% of pairs. The only three in oxides (Ga₂O₃ and ZnO) were all about 0.4 eV too shallow (34 to 71% of their depth). HSE06's gaps of GaN and AlN are 8% too narrow, and the other hybrids' 5 to 16% too wide. Oxides' gaps may be further off.", "relaxation_energies": "Missed. 20 were too large by 0.17 eV on average (53% of the measured mean), as an offset and not a factor, and the other hybrids' were larger still. In GaN about 0.07 eV of that comes from how the measured ones are defined. Changes within a host were good to 28%, and those over 0.1 eV had the right sign in 96% of pairs. Ten phonon energies were 37% too low, largely as they leave out the ions beyond the cell.", "light": "Missed. All 16 energies were too low, by 0.45 eV on average (17%; DD-r²SCAN's missed by 12% and HISS's by 11%) and by up to 1.3 in ZnO, though changes over 0.2 eV within a host all had the right sign. Ten widths in GaN were within 11% on average, but their order was unreliable.", "cross_sections": "Missed badly. 30 of 44 got a value. The 16 that release under three times their relaxation energy were off by a median factor of 10, and by up to 10⁵. The other 14 were off by a median factor of about 6,000, and by up to 10¹⁰ or more, nearly all too low, as were all 7 at attractive centres.", "barriers": "Missed. The cross-sections' own had a value for only 11, which missed by 0.02 eV on average, or as much as their size. Of the 16 classical barriers on the curves, 8 were under 0.1 eV, and the rest were 0.12 to 2.3 eV. So a high barrier or a small cross-section here doesn't show that the real capture is slow."}, "known_error": "A random sample, of 69 levels of 25 defects, was repeated in HSE06 in a cell about twice as large, at one k-point. In gaps over 2 eV the levels moved by 0.3% of the gap on average, the relaxation energies by 1.5% of their mean and the barriers by 5% of theirs. In narrower gaps those were 1.3%, 7% and 27%, the last mostly in a few cases. Cross-sections typically moved under twofold, but at worst by over 10⁵ (in Ge). By the later, fuller set of those repeats, about one in nine distances between the minima, and one in seven Huang–Rhys factors, moved by 10% or more. Searching 26 crossings in all coordinates changed their barriers by about 20% of their mean, and lowered 5 by over 0.1 eV. In a small cell, VASP's HSE06 repeated 172 sums of the two relaxation energies to 0.3% of their mean in the wider gaps, and to 0.5% in the narrower. In one more it ended in another electronic state, and was 55% higher. A barrier that rests on an extended curve is rough. Searching 61 defects again, with three times the random moves, found a lower state at 7 of their 183 stable charges (4%).", "definitions": "Q is the mass-weighted distance along the straight line from the higher charge's minimum (x = 0) to the lower's (x = 1). A charge's relaxation energy is its energy at the other's structure above its own minimum. Its phonon energy is from the cell's curvature along Q about that minimum, and its Huang–Rhys factor counts the phonons in its relaxation. A barrier on the curves is the least classical energy at which the two states meet, with the carrier at its band's edge. Tunnelling or a crossing off the line can make a real activation energy far lower, and a repulsive centre's field adds to it. Marcus's is (released − λ)²/4λ, for the mean relaxation energy λ, where the two are within twofold. A capture is inverted if it releases more than the final charge's relaxation energy. Light's energies are vertical ones, between the level and that band's edge. They're given where they lie in the gap and both charges keep the carrier on the defect, and don't show that it glows. A width is at half height, for a Gaussian. It takes one vibration along the line for all those in the cell, and so is narrower than they would give wherever soft and stiff ones both take part. A cross-section is for direct capture by many phonons alone, into one final structure, and is the coefficient over √(3kT/m), with the density-of-states mass. It leaves out capture through excited or hydrogen-like states, other vibrations, Auger capture and light, so a real one can be far larger. The carrier is taken to be in its band, though many oxides trap holes by themselves. A host's atom between the sites, with an empty site beside it, has sometimes just swung aside by about 1 Å, with its bonds whole. A small v is a vacancy.", "notes_with_values_in_HSE06_unless_they_name_another_method": ["In this host HSE06 traps a hole with no defect, about 0.18 eV from its band's edge. So a defect binds one only by as much as its level is deeper than that.", "Some of these results are doubtful; see the notes after them."], "band_gap_eV": {"HSE06": 5.29, "DD-r²SCAN": 6.01, "HISS": 6.14, "r²SCAN": 4.15}, "level_above_valence_band_eV": {"HSE06": 1.43, "DD-r²SCAN": 1.74, "HISS": 1.97, "r²SCAN": 0.54}, "distance_between_the_minima_u½Å": {"HSE06": 4.48, "DD-r²SCAN": 4.47, "HISS": 4.47, "r²SCAN": 4.39}, "longest_move_of_an_atom_Å": {"HSE06": 0.62, "DD-r²SCAN": 0.62, "HISS": 0.63, "r²SCAN": 0.6}, "part_of_each_relaxation_energy_from_ions_beyond_the_cell_eV": 0.27, "states": [{"charge": 5, "net_spin_μB": 1, "structure_in_HSE06": "One O lies between the sites, with 1 C at 1.33 Å, 3 Zr at 2.19 to 2.83 Å and 5 O at 2.30 to 2.77 Å. One C lies between the sites, with 3 O at 1.33 to 1.38 Å and 2 Zr at 2.58 to 2.60 Å. A 3-fold site of O is empty, 1.02 Å from the O and 2.33 Å from the C. A 3-fold site of O is empty, 2.03 Å from the O and 1.50 Å from the C. The two empty sites are 2.85 Å apart. Those two atoms are 1.33 Å apart. Of the host's other atoms, these have drawn apart: Zr–O from 2.16 to 3.02 Å and O–Zr from 2.17 to 2.91 Å.", "relaxation_is_a_rough_one_from_an_extended_curve_in": "r²SCAN", "relaxation_energy_eV": {"HSE06": 2.01, "DD-r²SCAN": 2.05, "HISS": 2.4, "r²SCAN": 1.87}, "phonon_energy_meV": {"HSE06": 82, "DD-r²SCAN": 82, "HISS": 85, "r²SCAN": 79}, "Huang_Rhys_factor": {"HSE06": 24.0, "DD-r²SCAN": 25.0, "HISS": 28.0, "r²SCAN": 23.0}}, {"charge": 4, "net_spin_μB": 0, "structure_in_HSE06": "One O lies between the sites, with 1 C at 1.28 Å, 6 O at 2.22 to 2.87 Å and 3 Zr at 2.29 to 2.88 Å. One C lies between the sites, with 2 O at 1.28 to 1.30 Å and 4 Zr at 2.54 to 2.84 Å. A 3-fold site of O is empty, 1.03 Å from the O and 2.28 Å from the C. A 3-fold site of O is empty, 2.07 Å from the O and 1.16 Å from the C. The two empty sites are 2.85 Å apart. Those two atoms are 1.28 Å apart. Of the host's other atoms, these have drawn apart: Zr–O from 2.16 to 3.02 Å.", "relaxation_energy_eV": {"HSE06": 1.75, "DD-r²SCAN": 1.85, "HISS": 1.85, "r²SCAN": 1.75}, "phonon_energy_meV": {"HSE06": 44, "DD-r²SCAN": 45, "HISS": 45, "r²SCAN": 43}, "Huang_Rhys_factor": {"HSE06": 37.0, "DD-r²SCAN": 39.0, "HISS": 38.0, "r²SCAN": 37.0}}], "electron_capture": {"reaction": "C_O(+5) + e⁻ → C_O(+4)", "centre": "attractive", "energy_released_eV": {"HSE06": 3.86, "DD-r²SCAN": 4.27, "HISS": 4.16, "r²SCAN": 3.62}, "barrier_on_the_curves_eV": {"HSE06": "over 2.5", "DD-r²SCAN": "over 2.5", "HISS": "over 2.5"}, "Marcus's_barrier_eV": {"HSE06": 0.52, "DD-r²SCAN": 0.69, "HISS": 0.49, "r²SCAN": 0.45}, "emitted_light_eV": {"HSE06": 2.11, "DD-r²SCAN": 2.42, "HISS": 2.31, "r²SCAN": 1.86}, "its_width_at_0_K_eV": {"HSE06": 0.45, "DD-r²SCAN": 0.46, "HISS": 0.47, "r²SCAN": 0.45}, "doubts_on_the_cross_section": "An attractive centre often captures much faster through its hydrogen-like states.", "direct_multiphonon_cross_section_at_300_K_cm²": {"HSE06": "under 1e-24", "DD-r²SCAN": "under 1e-24", "HISS": "under 1e-24", "r²SCAN": 1.4e-23}, "in_HSE06": {"coupling_eV_per_u½Å": 0.0054, "coupling_taken_at": "C_O(+4)", "Sommerfeld_factor_at_300_K": 49.0}}, "hole_capture": {"reaction": "C_O(+4) + h⁺ → C_O(+5)", "centre": "repulsive", "energy_released_eV": {"HSE06": 1.43, "DD-r²SCAN": 1.74, "HISS": 1.97, "r²SCAN": 0.54}, "barrier_rests_on_an_extended_curve_in": "r²SCAN", "barrier_on_the_curves_eV": {"DD-r²SCAN": 0.05, "HISS": 0.07}, "Marcus's_barrier_eV": {"HSE06": 0.03, "DD-r²SCAN": 0.01, "HISS": 0.0, "r²SCAN": 0.22}, "absorbed_light_that_frees_the_carrier_eV": {"HSE06": 3.18, "DD-r²SCAN": 3.59, "HISS": 3.83, "r²SCAN": 2.29}, "doubts_on_the_cross_section": "In HSE06, DD-r²SCAN and HISS the curves cross close to the minimum at which the coupling was taken, where a coupling that is linear in the move vanishes, so the cross-section may be off tenfold or more, mostly by being too small. A point charge overstates the repulsion of so heavy or weakly screened a carrier.", "direct_multiphonon_cross_section_at_300_K_cm²": {"HSE06": 2.4e-24, "DD-r²SCAN": 1.9e-23, "HISS": 1.4e-23, "r²SCAN": "under 1e-24"}, "its_range_among_the_hybrids_in_decades": 0.9, "in_HSE06": {"coupling_eV_per_u½Å": 0.1, "coupling_taken_at": "C_O(+4)", "Sommerfeld_factor_at_300_K": 9.4e-09, "coefficient_at_300_K_cm³_per_s": 1.5e-17, "cross_section_cm²": {"150 K": "under 1e-24", "450 K": 1e-22}}}, "agreement_between_methods": {"the_level_lies": {"in the gap's lower half": "HSE06, DD-r²SCAN, HISS and r²SCAN"}, "the_lower_barrier_on_the_curves_is": {"the hole's": "HSE06, DD-r²SCAN, HISS and r²SCAN"}, "the_electron's_capture_is": {"inverted": "HSE06, DD-r²SCAN, HISS and r²SCAN"}, "the_hole's_capture_is": {"not inverted": "HSE06, DD-r²SCAN, HISS and r²SCAN"}, "range_of_λ_among_the_hybrids_as_percent_of_its_mean": 12}, "atoms_in_HSE06": {"orbital_that_takes_the_carrier": "By Löwdin's projections at x = 0.5 and one k-point, which can make like atoms differ, it has 34% on C1 (mostly p), 15% on O1 (mostly p), 10% on O2 (mostly p), 10% on Zr3 (mostly d) and 7% on O3 (mostly p), and 1% on the half of the atoms that is furthest from the defect.", "bonds_and_near_distances_that_change_most_Å_from_+5_to_+4": ["O3–C1 1.382 → 2.422", "O3–Zr8 2.909 → 2.183", "Zr1–C1 2.883 → 2.542", "Zr4–C1 2.908 → 2.641", "Zr6–C1 2.575 → 2.839", "O3–Zr7 2.416 → 2.217"], "columns": "atom | place at x = 0, in Å from the defect's middle | move to x = 1, in Å | moments at x = 0 and 1, in μB | Bader charges likewise", "nearest_atoms": ["C1 | -0.43 -0.40 0.77 | 0.45 -0.08 -0.10 | 0.34 0.00 | 1.63 1.13", "O1 | -0.10 0.54 -0.10 | 0.00 0.05 0.07 | 0.14 0.00 | -1.29 -1.32", "O2 | 0.14 -0.40 1.98 | -0.04 0.04 -0.02 | 0.11 0.00 | -1.28 -1.32", "O3 | -1.78 -0.69 0.89 | -0.56 -0.19 0.20 | 0.09 0.00 | -1.28 -1.37", "Zr1 | 2.00 0.22 -0.64 | 0.06 -0.03 -0.03 | 0.02 0.00 | 2.71 2.67", "Zr2 | -1.27 2.86 0.01 | 0.00 0.01 0.00 | 0.01 0.00 | 2.73 2.73", "Zr3 | -1.31 -2.62 -0.25 | 0.02 0.09 0.10 | 0.12 0.00 | 2.64 2.67", "O4 | -2.08 1.66 -1.68 | 0.02 0.01 0.01 | 0.00 0.00 | -1.40 -1.39", "Zr4 | 1.38 -2.24 2.10 | 0.01 0.00 -0.02 | 0.04 0.00 | 2.71 2.70", "Zr5 | -0.79 0.45 -2.84 | -0.01 0.02 0.01 | 0.00 0.00 | 2.74 2.73", "O5 | 2.68 -0.98 0.97 | 0.06 0.01 0.02 | 0.01 0.00 | -1.40 -1.39", "O6 | -0.39 -3.08 1.66 | -0.01 0.01 0.07 | 0.02 0.00 | -1.35 -1.34", "O7 | 0.92 -0.59 -2.24 | 0.02 0.02 0.00 | 0.00 0.00 | -1.36 -1.35", "Zr6 | -1.77 0.76 2.64 | -0.04 -0.08 -0.12 | 0.02 0.00 | 2.70 2.73", "O8 | -0.55 2.24 1.90 | -0.04 0.04 0.03 | 0.00 0.00 | -1.32 -1.32", "Zr7 | -3.44 0.20 -0.63 | -0.01 -0.07 0.09 | 0.00 0.00 | 2.74 2.74", "O9 | -4.40 -1.36 0.26 | -0.23 -0.01 -0.09 | 0.00 0.00 | -1.35 -1.33", "Zr8 | -3.99 -2.10 2.16 | 0.08 0.07 -0.07 | 0.00 0.00 | 2.73 2.74"]}, "curves_in_HSE06": {"columns": "x | Q in u½Å | the cell's energy in eV above its own minimum, of C_O(+5) | of C_O(+4). Brackets mark a point that the curve leaves out, as one charge's electrons are changing their state there or before it, and a dash one that wasn't obtained.", "points": ["-0.30 | -1.35 | 2.672 | 5.146", "-0.24 | -1.08 | 1.447 | 3.723", "-0.17 | -0.77 | 0.612 | 2.658", "-0.14 | -0.64 | 0.393 | 2.344", "0.00 | 0.00 | 0.000 | 1.484", "0.17 | 0.75 | 0.241 | 1.181", "0.33 | 1.49 | 0.638 | 0.996", "0.50 | 2.24 | 0.978 | 0.716", "0.67 | 2.99 | 1.246 | 0.384", "0.83 | 3.74 | 1.486 | 0.112", "1.00 | 4.48 | 1.743 | 0.000", "1.19 | 5.35 | (2.138) | 0.201", "1.33 | 5.95 | – | 0.635", "1.46 | 6.57 | – | 1.441", "1.60 | 7.15 | – | 2.649"]}, "host_crystal": {"primitive_cell_Å": ["5.1534 0.0000 -0.0098", "0.0000 5.2249 0.0000", "-0.8617 0.0000 5.2606"], "supercell_matrix": [[-1, -2, -1], [1, -2, 1], [-2, 1, 1]], "nearest_image_Å": 12.5, "means_over_directions_in_r²SCAN": {"optical_permittivity": 4.86, "static_permittivity": 20.1, "mean_longitudinal_optical_phonon_meV": 87}, "masses_of_one_band_and_valley_in_HSE06": {"electron": {"density_of_states": 3.1, "harmonic_mean": 1.4}, "hole": {"density_of_states": 3.3, "harmonic_mean": 2.6}}}, "notes_on_the_results": {"notes_with_values_in_HSE06_unless_they_name_another_method": ["This C_O(+5) lies 0.52 eV above the lowest that was found at that charge, and so is metastable. The level between the two charges' lowest states is at 1.95 eV from the valence band's edge.", "In C_O(+5), C has left its site.", "C_O(+5) is never the lowest charge (a negative U), by at least 0.56 eV: +6 and +4 are equal at 2.51 eV from the valence band's edge.", "In C_O(+4), C has left its site.", "In HSE06, DD-r²SCAN and HISS the bound on the electron's barrier holds only on this straight line. Two parabolas with the mean relaxation energy would cross at under half that height, so a bent path may be far lower.", "In HSE06, DD-r²SCAN and HISS an atom moves by over 0.6 Å, so one straight vibration describes the change only roughly."]}, "run_times": ["HSE06 relaxation and search for lower electronic states in our DFT code, 4 runs (144 atoms): 22 to 42 s each on one H100.", "HSE06 in our DFT code: both charges' relaxations, the points of both curves, and the searches for lower electronic states (144 atoms): 168 s on one H100.", "HSE06 relaxation of the perfect supercell, and band edges in the primitive cell, in our DFT code (144 atoms): 16 s on one H200.", "HSE06 electron–phonon couplings with the band edges in our DFT code (144 atoms): 148 s on one H100.", "DD-r²SCAN in our DFT code: both charges' relaxations, the points of both curves, and the searches for lower electronic states (144 atoms): 216 s on one H100.", "DD-r²SCAN relaxation of the perfect supercell, and band edges in the primitive cell, in our DFT code (144 atoms): 24 s on one H200.", "HISS in our DFT code: both charges' relaxations, the points of both curves, and the searches for lower electronic states (144 atoms): 236 s on one H100.", "HISS relaxation of the perfect supercell, and band edges in the primitive cell, in our DFT code (144 atoms): 33 s on one H200.", "r²SCAN in our DFT code: both charges' relaxations, the points of both curves, and the searches for lower electronic states (144 atoms): 904 s on 32 vCPUs (AMD EPYC 9755).", "r²SCAN relaxation of the perfect supercell, and band edges in the primitive cell, in our DFT code (144 atoms): 12 s on 32 vCPUs (AMD EPYC)."]}